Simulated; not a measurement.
{"formula": "Ag9GaSe6", "space_group": "P2_13", "property": "refractive index and optical absorption", "method": {"name": "r²SCAN by independent particles, moved to HSE06's gap, without excitons, local fields, phonons or spin–orbit coupling", "program": "dft", "known_error": "In our tests on 54 crystals with direct gaps over 1.2 eV, it missed the refractive index measured below the gap by 3% on average, while Abbe numbers were about a quarter too high, and absorption near the edge was often only half the measured."}, "notes": ["The onsets share the error of HSE06's gap. In our tests on 80 compounds of Cu or Ag, HSE06 missed the measured gap by 0.35 eV on average, and was usually too narrow.", "The remaining notes are on the crystal's structure and ground state.", "r²SCAN puts Cu's and Ag's filled d levels too high, so such a compound's gap is typically 0.6 to 1.1 eV too narrow, and can close."], "caution": "Some of these results are doubtful; see the notes after them.", "structure": {"cell": {"a": 11.186}, "sites": [["Ag", "12b", 0.0175, 0.0224, 0.2187], ["Ag", "12b", 0.0742, 0.8833, 0.6793], ["Ag", "12b", 0.0816, 0.617, 0.7107], ["Ga", "4a", 0.7422, 0.7422, 0.7422], ["Se", "4a", 0.2243, 0.2243, 0.2243], ["Se", "4a", 0.6196, 0.6196, 0.6196], ["Se", "4a", 0.9861, 0.9861, 0.9861], ["Se", "12b", 0.115, 0.1236, 0.6501]], "relaxed_in": "r²SCAN", "starting_structure": "a measured one from the Crystallography Open Database"}, "values": {"refractive_index_at_long_wavelengths": 3.16, "electronic_permittivity": 10.0, "refractive_index_at_589_nm": 3.29, "abbe_number": null, "onset_of_direct_absorption_at_1_per_μm_eV": 0.7, "onset_above_band_gap_eV": 0.04, "onset_of_direct_absorption_at_10_per_μm_eV": 2.22, "direct_absorption_at_589_nm_per_μm": 9.0, "efficiency_of_an_ideal_solar_cell_0.5_μm_thick_by_direct_absorption_percent": 20.9}, "ground_state": {"method": "r²SCAN", "program": "dft", "energy_above_hull_meV_per_atom": 0, "magnetic_order": "none"}, "notes_on_the_results": {"notes": ["Every transition is moved up by 0.43 eV, which makes the least direct gap 0.67 eV, as in HSE06. That is also its band gap, to within 0.02 eV.", "The transition across r²SCAN's least direct gap, at Γ, is allowed: its Kane energy 2|p|²/m is 2.07 eV, as a mean over polarisations. That is summed over the 3 transitions within about 0.03 eV of the lowest.", "Up to 8 eV, the mean ε₂, smoothed by 0.1 eV, has a peak of 10 at 3.8 eV.", "Light of 589 nm lies above the direct gap, so the index there is the real part of a complex one, which we haven't tested and which can change fast with the wavelength. The index rises by 0.1971 from 656 to 486 nm, for an Abbe number of 11.6, which doesn't count, since the crystal absorbs at or near those wavelengths.", "Sunlight (AM1.5G) offers 61.1 mA/cm² above the band gap of 0.66 eV, of which a film 500 nm thick on a mirror, with no reflection at its front, absorbs 58.5. With only the radiative loss of a perfect absorber with that gap, a film's efficiency would be 20.9%. That is as uncertain as the absorption near the edge.", "The shift exceeds the gap that it corrects, so the strength of the absorption near the edge is uncertain."]}, "run_times": {"this_property": ["HSE06 single point with band energies, 2 runs (64 atoms, 4 k-points): 1.9 min (bands at 2 k-points) and 2.8 min (bands at 3 k-points) on 32 vCPUs (AMD EPYC).", "HSE06 single point (64 atoms, 4 k-points): 55 s on 32 vCPUs (AMD EPYC).", "r²SCAN single point with independent-particle optics (64 atoms, 32 k-points, 821 bands, k·p interpolation between the k-points): 2.8 min on 16 vCPUs (AMD EPYC).", "r²SCAN single point with independent-particle optics (64 atoms, 32 k-points, 1 k-point for the optics, 77 empty bands): 2.8 min on 16 vCPUs (AMD EPYC).", "Together these used 4.5 vCPU-hours."]}}